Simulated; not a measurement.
{"material": "PdSn with Au on 1 of 12 Pd sites and Sb on 6 of 12 Sn sites", "family": "alloyed compounds of solder joints and wire bonds", "design": {"compound": "PdSn", "pad_additive": "Au", "pad_percent": 10, "solder_additive": "Sb", "solder_percent": 50}, "formula": "Pd11AuSn6Sb6", "started_from": "a measured structure of the plain compound (Wyckoff, Crystal Structures, volume 1, 1963; Crystallography Open Database 9008938)", "space_group_of_that_start": "Pnma", "method": "r²SCAN, at 0 K, with the cell and atoms relaxed and without spin–orbit coupling", "check_against_measurements": {"summary": "For plain compounds the change of volume passed its check against diffraction, where differences between two missed by 1.6 percentage points (root mean square, 106 crystals), or 2.1 for those of Fe and Co (19). So did an additive's effect on it in alloys without Fe or Co, missing by 0.8 in 10 series. The heat was compared with calorimetry on 52 crystals, and on 11 additions, whose effects it missed by 3.7 kJ for each mole of atoms, against a bar of 2.5, and the energy above rivals is unchecked.", "properties": {"change of volume": {"bar": "missed, with an error in an additive's effect of 1.01 percentage points in alloys with Fe or Co, the only ones that missed, against a bar of 1 and 1.7 for predicting no change", "least_change_taken_as_resolved": "2.2 percentage points"}, "heat of reaction": {"bar": "missed, with an error in a change of 11 kJ for each mole of atoms, against a bar of 8 and 27 for predicting no change", "least_change_taken_as_resolved": "11.1 kJ/mol of atoms"}}}, "warnings": "The compound is in the lowest of the ordered structures that were tried, which isn't always the one that is known, and it may form only when hot or under pressure. Most measured compounds of Cu, Ni, Fe and Co give out more heat than is calculated, so a positive heat needn't mean that one doesn't form. The rivals are the elements and a list of binary compounds, calculated in the same way, with no solid solutions or ternary compounds. Phonons aren't tested.", "volume_change_on_forming_from_the_solid_elements_percent": -8.26, "heat_of_formation_kJ_per_mole_of_atoms": -46.09, "energy_above_its_rivals_kJ_per_mole_of_atoms": -0.12, "rivals_lowest_mixture_by_shares_of_the_atoms": {"Au": 0.042, "PdSb": 0.333, "PdSb2": 0.125, "PdSn": 0.5}, "largest_move_of_an_atom_on_relaxing_angstrom": 0.51, "largest_strain_of_the_cells_shape_percent": 10.3, "passes_the_test_of_stability": true, "test_of_stability": "On relaxing, no atom moves by over 0.6 Å and the cell's shape strains by at most 12%. The crystal also lies at most 5 kJ for each mole of atoms above its rivals, or, if the compound without additives already lies above its own rivals, at most 5 kJ more than that.", "volume_cubic_angstrom_per_atom": 20.514, "density_g_per_cm3": 9.479, "structure_before_relaxing": {"cell_angstrom": [[7.4302, 0.0, 0.0], [2.1175, 7.2945, 0.0], [3.1953, 2.6678, 8.9354]], "symbols": ["Au", "Pd", "Pd", "Pd", "Sn", "Sb", "Sn", "Sb", "Pd", "Pd", "Pd", "Pd", "Sn", "Sb", "Sn", "Sb", "Pd", "Pd", "Pd", "Pd", "Sn", "Sb", "Sn", "Sb"], "fractional_positions": [[0.85133, 0.04033, 0.14167], [0.81533, 0.62633, 0.19167], [0.194, 0.369, 0.313], [0.47267, 0.29767, 0.02033], [0.59867, 0.37067, 0.21933], [0.068, 0.296, 0.114], [0.508, 0.916, 0.174], [0.15867, 0.75067, 0.15933], [0.518, 0.707, 0.475], [0.482, 0.293, 0.525], [0.86067, 0.03567, 0.64633], [0.13933, 0.96433, 0.35367], [0.26533, 0.03733, 0.55267], [0.73467, 0.96267, 0.44733], [0.17467, 0.58267, 0.50733], [0.82533, 0.41733, 0.49267], [0.18467, 0.37367, 0.80833], [0.14867, 0.95967, 0.85833], [0.52733, 0.70233, 0.97967], [0.806, 0.631, 0.687], [0.932, 0.704, 0.886], [0.40133, 0.62933, 0.78067], [0.84133, 0.24933, 0.84067], [0.492, 0.084, 0.826]]}, "structure_after_relaxing": {"cell_angstrom": [[6.9775, 0.1614, -0.4035], [2.218, 7.8644, 0.1846], [2.6493, 3.2973, 9.0074]], "symbols": ["Au", "Pd", "Pd", "Pd", "Sn", "Sb", "Sn", "Sb", "Pd", "Pd", "Pd", "Pd", "Sn", "Sb", "Sn", "Sb", "Pd", "Pd", "Pd", "Pd", "Sn", "Sb", "Sn", "Sb"], "fractional_positions": [[0.83053, 0.08429, 0.16565], [0.83333, 0.58367, 0.16649], [0.16248, 0.41469, 0.33898], [0.50506, 0.25022, -0.00174], [0.5469, 0.39744, 0.1957], [0.12024, 0.28153, 0.13917], [0.5454, 0.88418, 0.19427], [0.11904, 0.77, 0.13872], [0.49979, 0.75002, 0.49884], [0.49948, 0.25068, 0.50017], [0.83372, 0.08319, 0.66684], [0.16142, 0.91753, 0.33499], [0.22285, 0.05339, 0.52901], [0.77453, 0.942, 0.4791], [0.22163, 0.55622, 0.52916], [0.77499, 0.44524, 0.47211], [0.1675, 0.41658, 0.83414], [0.16742, 0.91569, 0.83382], [0.50493, 0.75087, 0.99424], [0.83325, 0.58316, 0.66712], [0.89229, 0.72144, 0.86098], [0.44456, 0.61098, 0.80364], [0.89398, 0.22444, 0.85369], [0.44478, 0.11261, 0.80488]]}, "additives_sites": "One ordered arrangement, the lowest that the learned potential PET-MAD found on relaxing candidates. It also gave the starting volume.", "run_times": ["search of arrangements with the learned potential PET-MAD (24 atoms): 158 s on 16 vCPUs (AMD EPYC).", "r²SCAN relaxation of the cell (24 atoms): 1,702 s on 16 vCPUs (Intel Xeon).", "r²SCAN relaxation of the cell (24 atoms): 514 s on 60 vCPUs (AMD EPYC).", "r²SCAN bands in the DFT code (24 atoms): 84 s on 60 vCPUs (AMD EPYC)."]}